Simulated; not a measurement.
{"formula": "C9H16O4", "space_group": "P-1", "property": "refractive index and optical absorption", "method": {"name": "r²SCAN+rVV10 by independent particles, moved to HSE06's gap, without excitons, local fields, phonons or spin–orbit coupling", "program": "dft", "known_error": "In our tests on three crystals of molecules or rare-gas atoms the refractive index was 6 to 9% too high, partly because their relaxed cells are denser than the measured ones."}, "notes": ["The onsets rest on HSE06's gap, which is too narrow in such crystals, and leave out excitons, which lower a real edge and so take back much of that error, or reverse it. In our two tests, that gap lay 0.3 and 0.4 eV above the measured edge of absorption.", "Coordinates of k are in the reciprocal axes of the conventional cell.", "The remaining notes are on the crystal's structure and ground state.", "In a crystal of molecules, the gap in r²SCAN+rVV10 was typically 35 to 45% narrower than by G₀W₀ in our tests."], "structure": {"cell": {"a": 7.225, "b": 7.789, "c": 8.418, "alpha": 89.65, "beta": 106.69, "gamma": 90.89}, "sites": [["C", "2i", 0.0121, 0.2658, 0.363], ["C", "2i", 0.0795, 0.1726, 0.2301], ["C", "2i", 0.0809, 0.8366, 0.9286], ["C", "2i", 0.174, 0.8109, 0.6128], ["C", "2i", 0.2304, 0.7038, 0.4828], ["C", "2i", 0.267, 0.9108, 0.913], ["C", "2i", 0.3326, 0.8181, 0.7782], ["C", "2i", 0.4103, 0.7669, 0.4411], ["C", "2i", 0.4597, 0.6635, 0.3093], ["H", "2i", 0.0125, 0.5995, 0.6737], ["H", "2i", 0.1271, 0.2639, 0.4804], ["H", "2i", 0.1149, 0.0394, 0.269], ["H", "2i", 0.11, 0.7003, 0.3689], ["H", "2i", 0.1357, 0.3494, 0.9389], ["H", "2i", 0.1462, 0.9434, 0.5667], ["H", "2i", 0.2067, 0.235, 0.2092], ["H", "2i", 0.2405, 0.0457, 0.8767], ["H", "2i", 0.2515, 0.5711, 0.5272], ["H", "2i", 0.3083, 0.459, 0.0486], ["H", "2i", 0.3762, 0.906, 0.033], ["H", "2i", 0.3746, 0.6871, 0.819], ["H", "2i", 0.3593, 0.336, 0.8254], ["H", "2i", 0.3984, 0.901, 0.4002], ["H", "2i", 0.4614, 0.8847, 0.7643], ["H", "2i", 0.4626, 0.2382, 0.45], ["O", "2i", 0.0628, 0.7863, 0.0618], ["O", "2i", 0.2466, 0.422, 0.9344], ["O", "2i", 0.385, 0.5247, 0.2587], ["O", "2i", 0.403, 0.2624, 0.7434]], "relaxed_in": "r²SCAN+rVV10", "starting_structure": "a measured one from the Crystallography Open Database"}, "values": {"refractive_index_at_long_wavelengths": 1.59, "electronic_permittivity": 2.52, "refractive_index_at_589_nm": 1.6, "refractive_index_at_589_nm_by_polarisation": {"at 47° from a": 1.55, "at 47° from b": 1.61, "at 37° from c": 1.64}, "birefringence_at_long_wavelengths": 0.089, "birefringence_at_589_nm": 0.093, "abbe_number": 66, "onset_of_direct_absorption_at_1_per_μm_eV": 6.37, "onset_above_band_gap_eV": 0.71, "onset_of_direct_absorption_at_10_per_μm_eV": 7.38, "direct_absorption_at_589_nm_per_μm": 0, "efficiency_of_an_ideal_solar_cell_0.5_μm_thick_by_direct_absorption_percent": 0.0}, "ground_state": {"method": "r²SCAN+rVV10", "program": "dft", "energy_above_hull_meV_per_atom": 95, "magnetic_order": "none"}, "notes_on_the_results": {"notes": ["Every transition is moved up by 1.37 eV, which makes the least direct gap 5.67 eV, as in HSE06. That is also its band gap, to within 0.02 eV.", "The transition across r²SCAN+rVV10's least direct gap, at the zone-boundary point k = (0.5, 0, 0), is forbidden or nearly so: its Kane energy 2|p|²/m is under 0.01 eV. The first transition at that point whose mean Kane energy is 1 eV or more lies 2.90 eV higher.", "Direct absorption that is under 1 per μm, but can still matter in a thick piece, begins at the least direct gap of 5.67 eV.", "Some polarisation reaches 1 per μm at 6.29 eV, and at 6.93 eV all of them do, a spread of 0.64 eV. The first polarisation lies at 37° from c and the last at 43° from c, 52° apart. In between, the strongest absorption falls back to 1.3 per μm, at 6.86 eV.", "Up to 13 eV, the mean ε₂, smoothed by 0.1 eV, has peaks of 0.71 at 7.6 eV and 2.2 at 8.7 eV.", "The remaining notes are on the crystal's structure and ground state.", "Its volume ends 6% smaller than in the measured structure from which it began. The calculation leaves out thermal and zero-point expansion."]}, "run_times": {"this_property": ["HSE06 single point with band energies (58 atoms, 12 k-points, bands at 6 k-points): 17 s on 16 vCPUs (AMD EPYC).", "r²SCAN+rVV10 single point with independent-particle optics (58 atoms, 36 k-points, 199 bands, k·p interpolation between the k-points): 28 s on 16 vCPUs (AMD EPYC).", "r²SCAN+rVV10 single point with independent-particle optics (58 atoms, 36 k-points, 1 k-point for the optics, 82 empty bands): 25 s on 16 vCPUs (AMD EPYC).", "Together these used 19 vCPU-minutes."]}}